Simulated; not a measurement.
{"formula": "Ba3Ta6Si4O26", "space_group": "P-62m", "property": "vacancy", "of": {"defect": "O vacancy", "site": ["O", "2d", "1/3", "2/3", 0.5], "charge": 0}, "method": {"name": "r²SCAN supercell, relaxed in a fixed cell", "program": "dft", "known_error": "In 25 pure metals the vacancy's energy was 0.3 eV from the measured one on average and up to 1.1 eV off, and O's in twelve oxides 0.8 eV and up to 1.9; no alloy or metallic compound was checked, and of magnetic compounds only two oxides, whose O vacancies were 0.3 and 0.9 eV too high."}, "notes": ["It is in a supercell of 117 atoms that repeats every 11.9 Å.", "In the compound the chemical potential of O is at most its element's, and wherever it is lower, the vacancy costs less by as much.", "Only the neutral defect was calculated, though in a crystal with a gap a charged one may cost less.", "An element's sites are numbered in the order in which the structure lists them.", "The values leave out spin–orbit coupling.", "The remaining notes are on the crystal's structure and ground state.", "In a wide-gap oxide of Ti, V, Nb, Ta, Mo or W, the gap in r²SCAN is typically 0 to 15% below the measured edge of absorption, by our tests."], "values": {"formation_energy_with_its_atom_put_in_its_element_eV": 5.59, "the_same_with_no_atom_moved_eV": 6.67, "element_as": "O₂ molecules", "change_of_net_moment_muB": 0.0}, "structure": {"cell": {"a": 9.034, "c": 7.737}, "sites": [["Ba", "3f", 0.3972, 0, 0], ["Ta", "6i", 0.7618, 0, 0.256], ["Si", "4h", "1/3", "2/3", 0.2933], ["O", "2d", "1/3", "2/3", 0.5], ["O", "3f", 0.773, 0, 0], ["O", "3g", 0.7197, 0, 0.5], ["O", "6i", 0.1786, 0, 0.2676], ["O", "12l", 0.1826, 0.6948, 0.2151]], "relaxed_in": "r²SCAN", "starting_structure": "a measured one from the Crystallography Open Database"}, "ground_state": {"method": "r²SCAN", "program": "dft", "energy_above_hull_meV_per_atom": 0, "magnetic_order": "none"}, "notes_on_the_results": {"notes": ["Of the sites that DFT relaxed, the cheapest is O1.", "Relaxing moves the nearest atoms: 2 Si by 0.35 Å inwards. The distances that shorten by 0.4 Å or more, to under 3.6 Å, are 1 Si–Si from 3.20 to 2.50 Å and 6 O–Si from 4.09 to 3.52 Å.", "The crystal's gap in r²SCAN is 3.63 eV, and the vacancy leaves no level deep in it, and no free electrons or holes. Its filled levels lie up to about 0.3 eV above the valence band, so any electrons that it frees lie there or lower.", "A learned potential (PET-OMat) gave DFT its first guesses, and looked for other minima only at other sites. From the undistorted crystal, DFT reached the same energy. Also relaxed: O2, 0.87 eV higher (its largest move is Ta's 0.24 Å and its highest filled level lies about 3.7 eV above the valence band); O3, 1.37 eV higher (its largest move is Ta's 0.26 Å and its highest filled level lies about 3.7 eV above the valence band). Further sites were relaxed only with that potential, which can't rule out O4 and O5."]}, "run_times": {"this_property": ["The learned potential PET-OMat, relaxations of a supercell with a vacancy (116 atoms, 5 defect positions): 2.0 min on 16 vCPUs (AMD EPYC).", "r²SCAN relaxation in a fixed cell, 5 runs (4 k-points): from 23 s (116 atoms, 7 steps) to 47 s (116 atoms, 6 steps) on 16 vCPUs (Intel Xeon), summing to 2.6 min.", "r²SCAN single point, 13 runs: from 14 s (116 atoms, 4 k-points) to 67 s (116 atoms, 3×3×3 k-mesh) on 16 vCPUs (Intel Xeon), summing to 7.9 min.", "r²SCAN single point (39 atoms, 12 k-points): 16 s on 4 vCPUs (Intel Xeon).", "Together these used 3.4 vCPU-hours.", "Its runs, timed or not, include those on the perfect crystal, but not any shared ones behind its element's energy."]}}